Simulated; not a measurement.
{"title": "GaCl₃(g) → GaCl₂* + Cl*, at a threefold atom at the trench's edge and the dimer atom that it bears (bare In and bare As) on InAs(001)-β2(2×4)", "sort": "dissociative adsorption", "process": "epitaxy on InAs from the vapour, or its doping, pretreatment or contamination", "equation": "GaCl₃(g) → GaCl₂* + Cl*", "surface": "InAs(001)-β2(2×4): two As dimers on top and one in a trench. It is clean. The site is a threefold atom at the trench's edge and the dimer atom that it bears (In and As), which are bare. In the equation, * marks a group on the surface.", "molecules": ["gallium trichloride"], "series": [{"series": "dissociative adsorption, as the crystal changes (reaction: GaCl₃(g) → GaCl₂* + Cl*; face: (001)-β2(2×4); cover of the other sites: none; site: a threefold atom at the trench's edge and the dimer atom that it bears)", "what_changes": "the crystal", "here": "InAs, at a threefold atom at the trench's edge and the dimer atom that it bears (bare In and bare As)"}, {"series": "dissociative adsorption, as the reaction changes (crystal: InAs; face: (001)-β2(2×4); cover of the other sites: none; at a threefold atom at the trench's edge and the dimer atom that it bears (bare In and bare As))", "what_changes": "the reaction", "here": "GaCl₃(g) → GaCl₂* + Cl*"}, {"series": "dissociative adsorption, as the site changes (reaction: GaCl₃(g) → GaCl₂* + Cl*; crystal: InAs; face: (001)-β2(2×4); cover of the other sites: none)", "what_changes": "the site", "here": "at a threefold atom at the trench's edge and the dimer atom that it bears (bare In and bare As)"}], "method": {"slab": "The slab has 7 atomic layers, and was built at the bulk's r²SCAN+rVV10 lattice constants. Its lowest two layers are held, as is the underside's ending of H on three dangling bonds in four. The top's reconstruction and cover were chosen, and weren't tested against others. For this record DFT relaxed all but the 56 held atoms of the slab's 124 (In₄₄As₅₆H₂₄), in a periodic cell of 17.20 by 17.20 Å at 90° (2.96 nm²) that is 27.5 Å high.", "dft": "Plane-wave PAW DFT in our DFT code, with a cutoff of 510 eV (around which the plane waves fade out), the single k-point (0.25, 0.25), Gaussian smearing of 0.02 eV and a dipole correction. Each gas is one molecule in a box, at the same cutoff. Structures were converged on r²SCAN+rVV10's own forces, to 0.03 eV/Å unless a doubt says otherwise, by our optimiser, in which a learned potential only chooses the next point. Each energy is then a single point with a search for lower electronic states, magnetic ones included. The values in HSE06-D3(BJ), rev-vdW-DF2 and RPBE are such single points on r²SCAN+rVV10's structures, and not those methods' own minima or saddles. RPBE has no dispersion term, so can put a state that dispersion binds, as it does a large adsorbed molecule, far too high.", "search": "Paths were searched with the potential PET-MAD (PET-MAD-S 1.6, learned from r²SCAN without spin), with D3(BJ) added. From 2 choices of reacting atoms it relaxed 104 poses with the bonds half made, tried to climb from 16 of them to saddles, and drove the bonds from 10 other starts, and found 14 paths, repeats included. The choices were of these sorts: GaCl₂ goes to the In atom and Cl to the As atom; GaCl₂ goes to the As atom and Cl to the In atom. 3 of the lowest paths were then tried in DFT. The record gives one that runs downhill from the gas if there is one, and otherwise the lowest, preferring those without side reactions. Each saddle has a negative curvature in DFT, and was followed down on both sides. A lower path, or another reaction altogether, may exist. Any barrier between the gas and the path's start wasn't searched for in DFT.", "zero_point_terms": "They are harmonic, from the vibrations of 10 atoms at and around the reacting bonds, with all the others held. Each is for r²SCAN+rVV10's own states, and needn't suit a method whose value is between others.", "warnings": "The optimiser's points go through the program's interface for dynamics, which can warn of a trajectory's energy whenever the search jumps to an unrelated structure. A real change of electronic state at a given structure shows against its single point, and is then listed as a doubt."}, "known_errors": ["This sort of step missed our check against measurements. Against 3 measured activation energies of hydrides' and HCl's sticking on Si(001) and Ge(001), with zero-point terms added and the lowest of our mechanisms for each, r²SCAN+rVV10 was off by 0.33 eV on average (98% of their mean size), and too low in each. On the same structures the error was 0.26 eV (77%) in HSE06-D3(BJ), 0.21 eV (62%) in rev-vdW-DF2, 0.19 eV (57%) in RPBE. An apparent activation energy of sticking is only a rough measure of the saddle's energy from the gas.", "In 94 random steps of this kind, a second search with two to four times the tries found a path more than 0.1 eV lower, or one with no barrier, in 6, where barriers averaged 1.0 eV. Six slower ones hadn't ended, and neither search can find a mechanism that wasn't among its routes.", "On our structures, mostly of non-metals, VASP's single points repeated 133 of r²SCAN+rVV10's barriers to 0.008 eV on average (1% of their mean size), and 159 reaction energies to 0.012 eV (1%). A finer k-mesh moved such values by under 0.01 eV on average (under 1%), and by 0.17 eV at most.", "Energies are electronic ones, extrapolated to no smearing, with no zero-point, thermal or entropy terms and no spin–orbit coupling. They hold for this slab and coverage, and the slab's size wasn't varied for this case."], "reacting_bonds": {"site_and_mechanism": "GaCl₂ goes to the As atom and Cl to the In atom", "bonds_to_form": ["Ga125–As4", "Cl126–In14"], "bonds_to_break": ["Ga125–Cl126"]}, "outcome": "One saddle was found on the path.", "values": [{"quantity": "barrier"}, {"quantity": "saddle's energy from the gas"}, {"quantity": "reverse barrier"}, {"quantity": "adsorption energy", "definition": "The energy of the adsorbed complex less that of the reactants apart. It's negative where the gas binds, before it reacts. Only places near the reacting sites were searched.", "eV": {"r²SCAN+rVV10": -1.76, "HSE06-D3(BJ)": -1.93, "rev-vdW-DF2": -1.49, "RPBE": -0.75}, "agreement": "The slab's 3 methods with dispersion agree on the sign, and span 0.44 eV, or 25% of r²SCAN+rVV10's value. RPBE, without dispersion, has the same sign as r²SCAN+rVV10.", "zero_point_term_to_add_eV": {"r²SCAN+rVV10": 0.02}}, {"quantity": "reaction energy", "definition": "The energy of the path's end less that of the reactants apart. It's negative where the step releases energy. The product is the minimum in which this path ends, and may not be the lowest.", "eV": {"r²SCAN+rVV10": -1.16, "HSE06-D3(BJ)": -1.31, "rev-vdW-DF2": -0.91, "RPBE": -0.18}, "agreement": "The slab's 3 methods with dispersion agree on the sign, and span 0.40 eV, or 34% of r²SCAN+rVV10's value. RPBE, without dispersion, has the same sign as r²SCAN+rVV10.", "zero_point_term_to_add_eV": {"r²SCAN+rVV10": 0.01}}, {"quantity": "reaction energy to the lowest product found", "definition": "The same equation's energy, to the lowest product of this equation alone that DFT met in its search for paths, relaxed again. This case's series take this value. In it As4 is bonded to Ga125, As6, In14 and In13; In14 is bonded to Cl126, As31, As27 and As4; Ga125 is bonded to Cl127, Cl128 and As4; Cl126 is bonded to In14.", "eV": {"r²SCAN+rVV10": -1.34, "HSE06-D3(BJ)": -1.58, "rev-vdW-DF2": -1.15, "RPBE": -0.51}, "agreement": "The slab's 3 methods with dispersion agree on the sign, and span 0.43 eV, or 32% of r²SCAN+rVV10's value. RPBE, without dispersion, has the same sign as r²SCAN+rVV10."}], "states": {"about": "All of these are r²SCAN+rVV10's, unless a key names another method. An atom's number is its place in the cell, and a bonded neighbour is any atom within about 1.3 times the sum of the covalent radii, which at a saddle can be a mere contact. Energies count from the surface before the step, with any arriving gas far away. An imaginary wavenumber is from DFT's curvature along a direction that the optimiser's model gave, so its size is a lower limit. Bader's charges are left out where their basins were doubtful, and on a slab with covalent bonds between like atoms, where their signs can mislead. Löwdin's are on another scale, and are too positive by the electrons that their orbitals miss, as their mean shows. A slab's gap and edges are those of the whole thin slab at its k-points, surface states and underside included, so they aren't the material's own. Those points omit Γ, so they can overstate even the slab's gap, and serve only to compare states. Where a molecule has no bound empty level, its LUMO is a state of its box. The dipole is the whole cell's, and is positive where its positive end is on top.", "in_order": [{"state": "the surface before the step", "is": "a minimum", "bonded_neighbours_Å": {"As4": "As6 2.48, In14 2.59, In13 2.71", "In14": "As4 2.59, As31 2.61, As27 2.65"}, "loewdin_charges_e": {"As4": -0.12, "In14": 0.36, "mean of all atoms": 0.03}, "gap_eV": {"r²SCAN+rVV10": 1.1, "HSE06-D3(BJ)": 1.47}, "band_edges_from_the_vacuum_eV": {"r²SCAN+rVV10": {"highest_filled": -5.26, "lowest_empty": -4.15}, "HSE06-D3(BJ)": {"highest_filled": -5.45, "lowest_empty": -3.98}}, "dipole_e_Å": -0.65}, {"state": "the arriving gas", "is": "a molecule of GaCl₃", "lengths_Å": {"Ga125–Cl126": 2.1}, "bonded_neighbours_Å": {"Ga125": "Cl126 2.10, Cl127 2.10, Cl128 2.10", "Cl126": "Ga125 2.10"}, "loewdin_charges_e": {"Ga125": 0.85, "Cl126": -0.21, "mean of all atoms": 0.05}, "homo_lumo_gap_eV": {"r²SCAN+rVV10": 5.66, "HSE06-D3(BJ)": 6.6}}, {"state": "the adsorbed complex", "is": "a minimum off the path, the lowest that was found with the gas whole, which may lie at another site", "energy_eV": -1.76, "lengths_Å": {"Ga125–Cl126": 2.13, "Ga125–As4": 2.42, "Cl127–In14": 2.61}, "bonded_neighbours_Å": {"As4": "Ga125 2.42, As6 2.46, In14 2.66, In13 2.71", "In14": "As31 2.60, As27 2.64, As4 2.66, Cl127 2.61", "Ga125": "Cl126 2.13, Cl128 2.18, Cl127 2.35, As4 2.42", "Cl126": "Ga125 2.13", "Cl127": "Ga125 2.35, In14 2.61"}, "loewdin_charges_e": {"As4": -0.09, "In14": 0.41, "Ga125": 0.59, "Cl126": -0.25, "Cl127": -0.23, "mean of all atoms": 0.03}, "gap_eV": {"r²SCAN+rVV10": 1.12, "HSE06-D3(BJ)": 1.49}, "dipole_e_Å": -1.2, "other_bonds_since_the_reactants": "In14–Cl127 formed"}, {"state": "the path's start", "is": "a minimum", "energy_eV": -1.59, "lengths_Å": {"Ga125–As4": 2.46, "Cl126–In14": 2.67, "Ga125–Cl126": 2.29}, "other_bonds_since_the_reactants": "In17–Cl127 formed"}, {"state": "the saddle", "is": "a saddle", "energy_eV": -1.13, "lengths_Å": {"Ga125–As4": 2.45, "Cl126–In14": 2.41, "Ga125–Cl126": 3.39}, "angles_deg": {"Cl126–Ga125–As4": 80, "Ga125–Cl126–In14": 76}, "imaginary_wavenumber_per_cm": 43, "bonded_neighbours_Å": {"As4": "Ga125 2.45, As6 2.52, In14 2.67, In13 2.84", "In14": "Cl126 2.41, As31 2.62, As27 2.66, As4 2.67", "Ga125": "Cl128 2.12, Cl127 2.29, As4 2.45, As6 2.53", "Cl126": "In14 2.41"}, "loewdin_charges_e": {"As4": -0.14, "In14": 0.43, "Ga125": 0.55, "Cl126": -0.36, "mean of all atoms": 0.03}, "gap_eV": {"r²SCAN+rVV10": 1.1, "HSE06-D3(BJ)": 1.45}, "dipole_e_Å": -1.12, "other_bonds_since_the_reactants": "As6–Ga125 and In17–Cl127 formed"}, {"state": "the path's end", "is": "a minimum", "energy_eV": -1.16, "lengths_Å": {"Ga125–As4": 2.5, "Cl126–In14": 2.39, "Ga125–Cl126": 4.24}, "bonded_neighbours_Å": {"As4": "Ga125 2.50, As6 2.54, In14 2.68, In13 2.82", "In14": "Cl126 2.39, As31 2.62, As27 2.67, As4 2.68", "Ga125": "Cl128 2.12, Cl127 2.29, As6 2.41, As4 2.50", "Cl126": "In14 2.39"}, "loewdin_charges_e": {"As4": -0.14, "In14": 0.43, "Ga125": 0.54, "Cl126": -0.38, "mean of all atoms": 0.03}, "gap_eV": {"r²SCAN+rVV10": 1.1, "HSE06-D3(BJ)": 1.45}, "dipole_e_Å": -1.03, "other_bonds_since_the_reactants": "As6–Ga125 and In17–Cl127 formed"}]}, "structures": {"about": "Positions in Å of the reacting groups and the atoms that hold them, with the vacuum along +z. The slab is periodic in its plane, so two bonded atoms may be printed a cell apart. The minima and saddles are r²SCAN+rVV10's.", "the path's start": "As4 8.70 7.66 16.22; As6 8.52 10.12 16.20; In13 6.38 6.64 14.54; In14 10.35 6.64 14.31; In17 10.39 10.61 14.47; As27 10.84 4.29 13.18; As31 10.95 8.67 12.79; Ga125 10.92 7.94 17.22; Cl126 12.16 6.28 16.24; Cl127 12.11 9.71 16.37; Cl128 11.19 7.94 19.34", "the saddle": "As4 8.65 7.47 16.02; As6 8.49 9.98 15.99; In13 6.35 6.65 14.58; In14 10.65 6.60 14.47; In17 10.44 10.60 14.36; As27 10.86 4.28 13.18; As31 10.99 8.59 12.80; Ga125 10.20 8.77 17.40; Cl126 12.30 6.38 16.22; Cl127 11.98 9.86 16.46; Cl128 10.47 8.68 19.50", "the path's end": "As4 8.73 7.44 16.04; As6 8.46 9.95 15.85; In13 6.41 6.66 14.63; In14 10.74 6.61 14.48; In17 10.51 10.58 14.34; As27 10.85 4.28 13.18; As31 10.98 8.58 12.77; Ga125 9.95 9.05 17.51; Cl126 12.75 6.38 15.76; Cl127 11.89 9.84 16.57; Cl128 10.12 8.98 19.62"}, "run_times": ["relaxations with the learned potential PET-MAD and D3(BJ) (124 atoms): 26 s on 8 vCPUs (AMD EPYC).", "search for the step's paths with the learned potential PET-MAD and D3(BJ) (128 atoms): 1,925 s on 16 vCPUs (AMD EPYC).", "r²SCAN+rVV10 relaxation in our DFT code, with the learned potential PET-MAD choosing the steps, 6 runs (124 to 128 atoms): 107 to 591 s each on 16 vCPUs (AMD EPYC, Intel Xeon).", "r²SCAN+rVV10 single point in our DFT code, with a search for lower electronic states, 9 runs (124 to 128 atoms): 218 to 769 s each on 16 vCPUs (AMD EPYC, Intel Xeon).", "r²SCAN+rVV10 relaxation of a molecule in our DFT code, with the learned potential PET-MAD choosing the steps (4 atoms): 15 s on 8 vCPUs (AMD EPYC).", "r²SCAN+rVV10 single point of a molecule in our DFT code, with a search for lower electronic states (4 atoms): 17 s on 8 vCPUs (AMD EPYC).", "r²SCAN+rVV10 search for saddles and their ends in our DFT code, with the learned potential PET-MAD choosing the steps (128 atoms): 3,299 s on 16 vCPUs (Intel Xeon).", "search for the lowest product with the learned potential PET-MAD and D3(BJ) (128 atoms): 306 s on 16 vCPUs (AMD EPYC).", "rev-vdW-DF2 single point in our DFT code, with a search for lower electronic states, 2 runs (124 to 128 atoms): 139 to 249 s each on 16 vCPUs (AMD EPYC, Intel Xeon).", "RPBE single point in our DFT code, with a search for lower electronic states, 2 runs (124 to 128 atoms): 146 to 274 s each on 16 vCPUs (AMD EPYC, Intel Xeon).", "HSE06-D3(BJ) single point in our DFT code, with a search for lower electronic states (128 atoms): 47 s on one H100.", "rev-vdW-DF2 single point of a molecule in our DFT code, with a search for lower electronic states (4 atoms): 13 s on 8 vCPUs (AMD EPYC).", "RPBE single point of a molecule in our DFT code, with a search for lower electronic states (4 atoms): 8 s on 8 vCPUs (AMD EPYC).", "HSE06-D3(BJ) single point of a molecule in our DFT code, with a search for lower electronic states (4 atoms): 15 s on 8 vCPUs (AMD EPYC).", "HSE06-D3(BJ) single point in our DFT code, with a search for lower electronic states (124 atoms): 46 s on one H200.", "rev-vdW-DF2 single points on 3 structures in our DFT code, with a search for lower electronic states (128 atoms): 1,807 s on 16 vCPUs (Intel Xeon).", "RPBE single points on 3 structures in our DFT code, with a search for lower electronic states (128 atoms): 1,034 s on 16 vCPUs (Intel Xeon).", "HSE06-D3(BJ) single points on 3 structures in our DFT code, with a search for lower electronic states (128 atoms): 159 s on one H100.", "r²SCAN+rVV10 force constants by finite differences in our DFT code, 4 runs (124 to 128 atoms): 1,673 to 5,302 s each on 16 vCPUs (Intel Xeon).", "r²SCAN+rVV10 force constants by finite differences in our DFT code (4 atoms): 50 s on 8 vCPUs (AMD EPYC)."]}